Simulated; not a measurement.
{"formula": "Ca3Au2Zn2P4", "space_group": "P-3m1", "property": "Mössbauer parameters", "of": {"nucleus": "197Au"}, "method": {"name": "r²SCAN", "program": "dft", "known_error": "Those of linear gold(I) were 11 to 38% too small, and those of square-planar gold(III) up to 1.9 mm/s off, most of all where the measured one is near zero."}, "notes": ["Spin–orbit coupling is left out, which can move the gradients at and beside Au. In our tests it moved some heavy elements' by next to nothing, and Bi's in Bi₂Se₃ by over half.", "The line was fitted to shifts from −1.47 to +2.45 mm/s, so one outside that range may be further off."], "caution": "The crystal's structure or ground state is in some doubt; see the notes after the results.", "structure": {"cell": {"a": 4.181, "c": 14.682}, "sites": [["Ca", "1a", 0, 0, 0], ["Ca", "2c", 0, 0, 0.2737], ["Au", "2d", "1/3", "2/3", 0.137], ["Zn", "2d", "1/3", "2/3", 0.5616], ["P", "2d", "1/3", "2/3", 0.393], ["P", "2d", "1/3", "2/3", 0.8627]], "relaxed_in": "r²SCAN", "starting_structure": "a calculated one, made by putting other elements into a structure from the Materials Project or the Crystallography Open Database and relaxing it with the learned potential PET-OMat"}, "values": {"sites": {"Au": {"isomer_shift_mm_per_s": null, "quadrupole_splitting_mm_per_s": 6.07, "Vzz_1e21_V_per_m2": 57.3, "asymmetry": 0, "Vzz_axis": "along c"}}}, "ground_state": {"method": "r²SCAN", "program": "dft", "energy_above_hull_meV_per_atom": 21, "magnetic_order": "none"}, "notes_on_the_results": {"notes": ["The parameters are for atoms at rest. Velocities are for the γ ray of 77.3 keV. The splitting has the sign of eQVzz, for the ground level's tabulated quadrupole moment Q of +547 mb (Stone, IAEA, INDC(NDS)-0833, 2021).", "At Au the isomer shift comes out as +3.73 mm/s.", "By Löwdin's projections in the DFT code, Au's d orbitals hold 9.60 electrons, and dxy + dx²−y² − (dxz + dyz)/2 − dz² is −0.06, with z along the axis of Vzz. These counts move charge from anions to cations, so they compare only between sites with like neighbours, and to about 0.03 electron. A positive imbalance makes Vzz more positive, but uneven p orbitals, which aren't counted, often outweigh it.", "The isomer shift is against a source in Pt, from the density at the nucleus by a straight line that is fitted to the measured shifts of 12 sites. It misses those by nearly a fifth of their range, so the shift isn't given as a value.", "The remaining notes are on the crystal's structure and ground state.", "The ground state's bands, in r²SCAN, touch or overlap only slightly, and that functional can close a real gap."]}, "run_times": {"this_property": ["r²SCAN single point with electric field gradients (11 atoms, 900 k-points): 59 s on 4 vCPUs (Intel Xeon).", "r²SCAN single point with electric field gradients on a coarser k-mesh as a check (11 atoms, 576 k-points): 50 s on 4 vCPUs (Intel Xeon).", "r²SCAN single point (11 atoms, 576 k-points): 31 s on 4 vCPUs (AMD EPYC).", "Together these used 9.3 vCPU-minutes."]}}